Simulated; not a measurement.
{"formula": "Pd4Zn3Al2", "space_group": "C2/m", "property": "optical response and colour of a metal", "method": {"name": "r²SCAN", "program": "dft", "known_error": "In our tests on 21 metals, its reflectance near 633 nm missed the measured one by 4 percentage points in the median, but by 19 to 28 in copper, TiN and AuAl₂, and in an earlier test by 38 in VN."}, "notes": ["The spectrum is that of independent particles, without local fields or spin–orbit coupling. The free electrons' damping isn't calculated, but taken as 0.1 eV. The transitions between bands are smeared by 0.1 eV, and their lifetimes, which would smooth peaks and dips, are left out.", "A reflectance is a flat surface's at normal incidence, and the colour is that of its mirror reflection in daylight. They and ε are means over polarisations. The film is free-standing and has that mean ε, and the sunlight is AM1.5G. The sphere is far smaller than the wavelength, and a value for a range is a mean over photon energy.", "The lowest plasmon is taken as the first energy at which ε₁ rises through zero with an ε₂ under 2, or under 5 if that zero is sharp. The strongest peak of energy loss can lie far higher. Over 8 eV ε₁ often grazes zero, so the plasmon can be many eV wide, and another zero could have counted. Its energy hasn't been tested against measurement."], "structure": {"cell": {"a": 7.955, "b": 3.984, "c": 8.122, "beta": 99.72}, "sites": [["Pd", "4i", 0.019, 0, 0.325], ["Pd", "4i", 0.3299, 0, 0.1148], ["Zn", "2a", 0, 0, 0], ["Zn", "4i", 0.3425, 0, 0.4479], ["Al", "4i", 0.3264, 0, 0.7852]], "relaxed_in": "r²SCAN", "starting_structure": "a calculated one from the Alexandria database"}, "values": {"unscreened_plasma_energy_of_free_electrons_eV": 6.73, "least_unscreened_plasma_energy_over_polarisations_eV": 5.49, "polarisation_of_plasmon_and_onset": "in the direction in which the crystal conducts best", "lowest_plasmon_eV": 16.22, "interband_onset_eV": null, "reflectance_percent": {"450 nm": 38, "550 nm": 65, "633 nm": 70, "650 nm": 71}, "permittivity_at_633_nm": {"ε1": -10, "ε2": 9.9}, "interband_ε2": {"0.5 eV": 61, "0.75 eV": 38, "1 eV": 24, "1.25 eV": 15, "1.5 eV": 11, "2 eV": 9.1, "3 eV": 8.2, "5 eV": 7.4}, "plasmonic_quality_−ε1/ε2_at_633_nm": 1.0, "colour_CIELAB": {"L*": 83, "a*": 0, "b*": 24, "C*": 24}, "sunlight_absorbed_by_an_opaque_piece_percent": 31, "daylight_through_a_10_nm_film_percent": 45, "width_of_hyperbolic_range_eV": 0.0, "absorption_of_a_small_sphere_in_water_um2_per_um3": {"400 to 700 nm": 28, "700 to 1350 nm": 4.1}, "mean_interband_ε2_from_800_to_2500_nm": 27}, "ground_state": {"method": "r²SCAN", "program": "dft", "energy_above_hull_meV_per_atom": 38, "magnetic_order": "none"}, "notes_on_the_results": {"notes": ["The free electrons' plasma energy is 6.73 eV (8.1 at 12° from a, 6.4 along b and 5.5 at 22° from c). The plasmon is given for light polarised in the direction in which the crystal conducts best. That polarisation's ε₁ first rises through zero at 2.87 eV, but with an ε₂ of 7.0 that is too damped to count as a plasmon. The lowest zero that is sharp, or has little loss, is the plasmon at 16.22 eV.", "Up to 8 eV, the mean ε₂ of the transitions between bands has a local peak of 8.9 at 3.5 eV. For light polarised in the direction in which the crystal conducts best, the ε₂ of the transitions between bands is already over 1 at 0.3 eV, the lowest energy that is looked at, so no onset is given. A clear window, in which it stays under 1 just above the plasmon, is looked for only where the plasmon lies under 5 eV.", "At 633 nm, by axis, ε is −14 + 4.2i at 30° from a, −9.1 + 12i along b and −6.4 + 13i at 39° from c. Depending on the polarisation, the reflectance runs from 59 to 87%, a contrast of 28 points.", "Between 0.5 and 5 eV, a small sphere of it in water absorbs with its most prominent peak at 2.44 eV, where its cross-section for each volume is 44 μm² per μm³ and ε is −4.0 + 4.3i for the polarisation that absorbs most. By 5 eV that cross-section has risen further, to 59. The sphere's plasmon needs ε₁ near −3.5 and a small ε₂.", "From 3.51 eV to 5.33 eV, ε₁ is negative for one polarisation and positive for another, and that is the widest of several such stretches. But to count as hyperbolic it has to be larger in size than ε₂ in both, and no such range is 0.05 eV wide. Within that stretch it comes nearest at 4.74 eV, where ε is −1.6 + 6.8i at 28° from a and 1.7 + 7.3i at 37° from c."]}, "run_times": {"this_property": ["r²SCAN single point with independent-particle optics (9 atoms, 540 k-points, 270-point k-mesh for the optics, 119 bands, k·p interpolation between the k-points): 51 s on 16 vCPUs (Intel Xeon)."]}}